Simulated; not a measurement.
{"formula": "BaSr3Ag", "space_group": "Cm", "property": "magnetic ground state among collinear orders", "method": {"name": "r²SCAN", "program": "dft", "known_error": "On metals with no moment on V to Ni or in an f shell in our tests, it told rightly whether a magnet has a net moment or is an antiferromagnet in 4 of 7, gave moments to 7 of 18 that have no magnetic order, and made weak magnets' moments several times too large. Its competing phases and elements may have used any of our builds. Put on one zero, their energies agreed within 0.13 meV per atom in nine of ten, but about one magnetic run in fifty ended in another state."}, "notes": ["The moments are spins alone, and a site's is that within a sphere whose radius is about 0.4 of its atom's shortest bond.", "A label such as Ba2 counts that element's sites, in the structure's order.", "r²SCAN can give a metal moments that are too large, or that the real one lacks, and can choose the wrong order."], "caution": "Some of these results are doubtful; see the notes after them.", "values": {"magnetic_order": "ferromagnetic", "kind_of_order_is_decided_in_this_method": false, "net_moment_μB_per_formula_unit": 0.37, "magnetisation_T": 0.018, "site_moments_μB": {"Ba2": 0.05, "Sr2": 0.03}, "spin_polarisation_at_fermi_level_percent": -3, "list_of_orders": [{"order": "parallel spins", "energy_meV_per_magnetic_atom": 0}, {"order": "no moments", "energy_meV_per_magnetic_atom": 60}]}, "structure": {"cell": {"a": 14.612, "b": 4.476, "c": 16.138, "beta": 114.39}, "sites": [["Ba", "2a", 0, 0, 0], ["Ba", "2a", 0.1133, 0, 0.2781], ["Sr", "2a", -0.0066, 0, 0.6413], ["Sr", "2a", 0.3299, 0, 0.7508], ["Sr", "2a", 0.3251, 0, 0.1301], ["Sr", "2a", 0.6657, 0, 0.5187], ["Sr", "2a", 0.6719, 0, 0.8828], ["Sr", "2a", 0.8741, 0, 0.3721], ["Ag", "2a", 0.3268, 0, 0.5092], ["Ag", "2a", 0.6739, 0, 0.1482]], "relaxed_in": "r²SCAN", "starting_structure": "a calculated one from the Alexandria database"}, "ground_state": {"method": "r²SCAN", "program": "dft", "energy_above_hull_meV_per_atom": 8}, "notes_on_the_results": {"notes": ["By their coarse meshes of k-points, the list's energies can be several meV off.", "The polarisation is averaged over about 0.1 eV, and is negative since it favours the minority spin.", "The crystal's relaxation moved far from the starting structure.", "The magnetic order is undecided, since no order with opposed spins was tried. The values are for parallel spins.", "This is the lowest state found from two collinear starts. The list's distances and energies, per magnetic atom, are from rougher runs with fewer k-points, on the structure relaxed from parallel spins. With the two compared states relaxed and with the full k-points, the best other state lies 62 meV per magnetic atom higher. Most of the moment lies outside the spheres of the atoms that count as magnetic, so these energies aren't couplings between those atoms' spins. The atoms that count as magnetic here are all of the Ba and 1/6 of the Sr."]}}